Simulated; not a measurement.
{"formula": "Sr2Ag2BiP", "space_group": "P3m1", "property": "relaxed structure and formation energy", "method": {"name": "r²SCAN+rVV10", "program": "our DFT code"}, "notes": ["A learned potential took the relaxation's first steps, and DFT finished it. No distortion of lower symmetry was looked for, except any that an order of spins or orbitals brings, so the crystal may be unstable against one.", "The hull is built from a list of measured and predicted phases of these elements, in the same method. Most of those were relaxed by a learned potential and then loosely by DFT, which in a few left the potential's cell as it was.", "In our tests the cohesive energies of 22 transition metals missed by 0.4 eV per atom on average, and a compound carries its elements' errors in proportion.", "Without spin–orbit coupling, which lowers free atoms of Tl, Pb, Bi and Po, the cohesive energy is too high.", "A label such as Sr1 counts that element's sites, in the structure's order.", "Our list of phases has no other structure of this formula, so none was compared."], "caution": "Some of these results are doubtful; see the notes after them.", "structure": {"cell": {"a": 4.664, "c": 8.392}, "sites": [["Sr", "1a", 0, 0, 0], ["Sr", "1a", 0, 0, 0.4697], ["Ag", "1b", "1/3", "2/3", 0.2325], ["Ag", "1c", "2/3", "1/3", 0.719], ["Bi", "1b", "1/3", "2/3", 0.7443], ["P", "1c", "2/3", "1/3", 0.2392]], "relaxed_in": "r²SCAN+rVV10", "before_relaxation": {"source": "a calculated one from the Open Quantum Materials Database", "space_group": "P3m1", "cell": {"a": 4.72, "c": 8.519}, "sites": [["Sr", "1a", 0, 0, 0], ["Sr", "1a", 0, 0, 0.4694], ["Ag", "1b", "1/3", "2/3", 0.2306], ["Ag", "1c", "2/3", "1/3", 0.7198], ["Bi", "1b", "1/3", "2/3", 0.7461], ["P", "1c", "2/3", "1/3", 0.2406]]}}, "values": {"formation_energy_eV_per_atom": -0.734, "energy_above_hull_meV_per_atom": 68, "cohesive_energy_eV_per_atom": 3.45, "band_gap_eV": 0.0, "states_at_fermi_level_per_eV_per_atom": 0.017, "unenhanced_sommerfeld_coefficient_mJ_per_K2_per_mol_of_atoms": 0.04, "density_g_per_cm3": 6.63, "volume_Å3_per_atom": 26.36, "magnetic_order": "none", "formation_energy_with_spin_orbit_eV_per_atom": -0.724, "band_gap_with_spin_orbit_eV": 0.0, "states_at_fermi_level_with_spin_orbit_per_eV_per_atom": null, "dimensions_of_bonding": 3, "is_polar": true, "nearest_neighbours_Å": {"Ag–P": 2.69, "Ag–Bi": 2.7, "Sr–P": 3.32, "Sr–Ag": 3.33}, "neighbours": {"Sr1": "6 Ag (3 at 3.33 and 3 at 3.58 Å), 3 P at 3.36 Å and 3 Bi at 3.44 Å", "Sr2": "3 P at 3.32 Å, 6 Ag (3 at 3.35 and 3 at 3.41 Å) and 3 Bi at 3.54 Å", "Ag1": "3 P at 2.69 Å and 6 Sr (3 at 3.33 and 3 at 3.35 Å) [AgP₃ trigonal plane]", "Ag2": "3 Bi at 2.70 Å and 6 Sr (3 at 3.41 and 3 at 3.58 Å)", "Bi": "3 Ag at 2.70 Å and 6 Sr (3 at 3.44 and 3 at 3.54 Å)", "P": "3 Ag at 2.69 Å and 6 Sr (3 at 3.32 and 3 at 3.36 Å)"}, "shortest_distances_of_other_pairs_Å": {"Sr–Sr": 3.94}, "lowest_mixture_of_other_formulas": [{"formula": "SrAgBi", "space_group": "P6_3/mmc", "share_of_atoms": 0.5, "formation_energy_eV_per_atom": -0.714, "structure_is_from": "the Materials Project"}, {"formula": "SrAgP", "space_group": "P6_3/mmc", "share_of_atoms": 0.5, "formation_energy_eV_per_atom": -0.892, "structure_is_from": "the Materials Project"}], "energy_above_that_mixture_meV_per_atom": 68}, "notes_on_the_results": {"notes": ["The values with spin–orbit coupling rest on a further run, with no atom moved. All the others leave it out. In our tests on six compounds, our DFT code and VASP differed by 0.01 eV per atom on average in the coupling's effect on the formation energy. The states vary steeply with energy near the Fermi level, so their average can be far from the density at that level itself.", "The states at the Fermi level are averaged over about 0.1 eV. The mesh of k-points doesn't resolve so few, so they and the Sommerfeld coefficient are only rough.", "Through its 3 P, each Sr shares a face with 1 Sr, edges with 3 Ag, and corners with 12 Sr (Sr–P–Sr 88 to 132°) and 3 Ag. Through its 3 P, Ag1 shares edges with 6 Sr, and corners with 6 Sr and 6 Ag (Ag–P–Ag 120°). That count leaves out Bi.", "The formation energy is relative to fcc Sr (ferromagnetic in r²SCAN+rVV10, unlike the real metal; the moments lower that metal by about 8 meV per Sr atom), fcc Ag, rhombohedral Bi and black P (measured enthalpies usually start from red P or else from white P, which lies higher).", "No lower state came from starting with parallel spins.", "It has no gap, as the valence and conduction bands overlap, by at least 0.09 eV.", "With spin–orbit coupling any gap is at most 0.02 eV.", "Its bands, in r²SCAN+rVV10, touch or overlap only slightly, and that functional can close a real gap."], "on_the_method": {"known_error": "On compounds with a large volume per atom in our tests, it missed measured formation enthalpies by 0.06 eV per atom and volumes by 1.7% on average. Its competing phases and elements may have used any of our builds. Put on one zero, their energies agreed within 0.13 meV per atom in nine of ten, but about one magnetic run in fifty ended in another state."}}, "run_times": {"relaxation_and_ground_state": ["The learned potential PET-MAD, first guess at the structure, which DFT may not use (6 atoms): 21 s on 4 vCPUs (Intel Xeon).", "Our DFT code, r²SCAN+rVV10 single point, 5 runs (6 atoms): from 11 s (75 k-points, spin-polarised) to 26 s (648 k-points) on 4 vCPUs (Intel Xeon), summing to 81 s.", "Our DFT code, r²SCAN+rVV10 relaxation (6 atoms, 288 k-points, 6 steps): 8 s on 16 vCPUs (AMD EPYC).", "Our DFT code, r²SCAN+rVV10 single point with band energies, 2 runs (6 atoms, 375 k-points): 8 s (bands at 161 k-points) and 24 s (bands at 575 k-points) on 16 vCPUs (Intel Xeon).", "Our DFT code, r²SCAN+rVV10 single point with band energies, 2 runs (6 atoms, 375 k-points): 10 s (bands at 28 k-points) and 20 s (bands at 9 k-points) on 4 vCPUs.", "Our DFT code, r²SCAN+rVV10 single point with density of states (6 atoms, 196 k-points, 1,568-point k-mesh for the density of states): 5 s on 16 vCPUs (AMD EPYC).", "Our DFT code, r²SCAN+rVV10+SOC single point with density of states (6 atoms, 196 k-points, 1,568-point k-mesh for the density of states): 35 s on 16 vCPUs (AMD EPYC).", "Our DFT code, r²SCAN+rVV10+SOC single point with band energies (6 atoms, 196 k-points, bands at 8 k-points): 12 s on 16 vCPUs (AMD EPYC).", "Together these used 33 vCPU-minutes."]}}